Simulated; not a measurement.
{"formula": "ZnSiP", "space_group": "C2/m", "property": "optical response and colour of a metal", "method": {"name": "r²SCAN", "program": "dft", "known_error": "In our tests on 21 metals, its reflectance near 633 nm missed the measured one by 4 percentage points in the median, but by 19 to 28 in copper, TiN and AuAl₂, and in an earlier test by 38 in VN."}, "notes": ["The spectrum is that of independent particles, without local fields or spin–orbit coupling. The free electrons' damping isn't calculated, but taken as 0.1 eV. The transitions between bands are smeared by 0.1 eV, and their lifetimes, which would smooth peaks and dips, are left out.", "A reflectance is a flat surface's at normal incidence, and the colour is that of its mirror reflection in daylight. They and ε are means over polarisations. The film is free-standing and has that mean ε, and the sunlight is AM1.5G. The sphere is far smaller than the wavelength, and a value for a range is a mean over photon energy."], "caution": "Some of these results are doubtful; see the notes after them.", "structure": {"cell": {"a": 6.875, "b": 3.97, "c": 8.817, "beta": 108}, "sites": [["Zn", "4i", 0.166, 0, 0.3631], ["Si", "4i", 0.3151, 0, 0.955], ["P", "4i", 0.1859, 0, 0.6851]], "relaxed_in": "r²SCAN", "starting_structure": "a calculated one from the Alexandria database"}, "values": {"unscreened_plasma_energy_of_free_electrons_eV": null, "polarisation_of_plasmon_and_onset": "none, as they are those of the mean ε", "lowest_plasmon_eV": null, "interband_onset_eV": 1.71, "reflectance_percent": {"450 nm": 41, "550 nm": 36, "633 nm": 35, "650 nm": 35}, "permittivity_at_633_nm": {"ε1": 15, "ε2": 2.3}, "interband_ε2": {"0.5 eV": 0.05, "0.75 eV": 0.04, "1 eV": 0.23, "1.25 eV": 0.78, "1.5 eV": 0.88, "2 eV": 2.5, "3 eV": 9.5, "5 eV": 19}, "colour_CIELAB": {"L*": 66, "a*": 1, "b*": -6, "C*": 6}, "sunlight_absorbed_by_an_opaque_piece_percent": 65, "daylight_through_a_10_nm_film_percent": 51, "width_of_hyperbolic_range_eV": 0.0, "absorption_of_a_small_sphere_in_water_um2_per_um3": {"400 to 700 nm": 2.8, "700 to 1350 nm": 0.42}, "mean_interband_ε2_from_800_to_2500_nm": 0.4}, "ground_state": {"method": "r²SCAN", "program": "dft", "energy_above_hull_meV_per_atom": 67, "magnetic_order": "none"}, "notes_on_the_results": {"notes": ["In this method it is a semimetal, whose few free carriers depend on how the Fermi level is smeared. Their plasma energy comes out about 0.4 eV (0.5 along b, 0.3 at 16° from c and 0.1 at 34° from a), which is too rough to count as a value, and the plasmon gets none either.", "Up to 8 eV, the mean ε₂ of the transitions between bands has a local peak of 27 at 4.1 eV. It first reaches 1 at 1.71 eV.", "At 633 nm, depending on the polarisation, the reflectance runs from 32 to 37%, a contrast of 5 points.", "The absorption of a small sphere of it in water has no strong, clear peak between 0.5 and 5 eV, but rises to 28 μm² per μm³ by 5 eV. The sphere's plasmon needs ε₁ near −3.5 and a small ε₂.", "From 4.11 eV to 5.05 eV, ε₁ is negative for one polarisation and positive for another. But to count as hyperbolic it has to be larger in size than ε₂ in both, and no such range is 0.05 eV wide. Within that stretch it comes nearest at 4.80 eV, where ε is −9.0 + 16i perpendicular to the ab plane and 5.9 + 17i along a.", "The remaining notes are on the crystal's structure and ground state.", "The ground state's bands, in r²SCAN, touch or overlap only slightly, and that functional can close a real gap."]}, "run_times": {"this_property": ["r²SCAN single point with independent-particle optics (6 atoms, 288 k-points, 34 empty bands, k·p interpolation between the k-points): 23 min on 4 vCPUs (AMD EPYC)."]}}